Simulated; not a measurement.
{"formula": "Rb2Si4O9", "space_group": "P6_3/m", "property": "Seebeck coefficient against doping and temperature", "of": {"carriers": "holes"}, "method": {"name": "Boltzmann equation at a constant relaxation time, on r²SCAN's bands with spin–orbit coupling", "program": "The DFT code and BoltzTraP2 26.3.1", "known_error": "In our only tests with gaps over 1 eV in r²SCAN, on three oxides and TiCoSb, whose gaps reach 2.2 eV, it fell short of all 14 measured coefficients, typically by a third. Our checks add no k-points between the lines that a note describes, so a value can occasionally be off by several times what they show, above all where many bands cross near an edge, as in a supercell."}, "notes": ["Each mass is that of one parabolic band with as many holes and the same conductivity or Seebeck coefficient.", "The values without an axis are for grains of all orientations side by side.", "While one sign of carrier conducts, the coefficient depends on how the relaxation time changes with energy, and not on its length. The second set of values has scattering in proportion to the density of states, which in doped crystals missed measurements by more, nearly always falling short, and sometimes had the wrong sign.", "Doping only moves the Fermi level in the static crystal's bands, which is crude at 10²¹ per cm³. Phonon drag and polarons are left out, and whether the crystal can be so doped or so heated isn't calculated.", "The remaining notes are on the crystal's structure and ground state.", "The gap in r²SCAN is typically 20 to 30% too narrow, by our tests."], "caution": "Some of these results are doubtful; see the notes after them.", "values": {"net_doping_per_cm3": [1e+18, 1e+19, 1e+20, 1e+21], "seebeck_coefficient_microvolt_per_K": {"300 K": [701, 503, 306, 122], "600 K": [772, 574, 376, 181], "900 K": [806, 608, 409, 212]}, "seebeck_coefficient_with_scattering_by_density_of_states_microvolt_per_K": {"300 K": [672, 474, 279, 93], "600 K": [740, 542, 344, 150], "900 K": [778, 579, 381, 184]}, "seebeck_coefficient_by_axis_microvolt_per_K": {"a": {"300 K": [692, 494, 297, 118], "600 K": [770, 571, 374, 181], "900 K": [808, 609, 411, 215]}, "c": {"300 K": [708, 510, 312, 125], "600 K": [774, 575, 377, 181], "900 K": [805, 607, 408, 210]}}, "conductivity_over_relaxation_time_1e18_per_ohm_m_s": {"300 K": [0.01, 0.1, 1.0, 9.5], "600 K": [0.0088, 0.088, 0.88, 8.2], "900 K": [0.0074, 0.074, 0.73, 6.9]}, "conductivity_over_relaxation_time_by_axis_1e18_per_ohm_m_s": {"a": {"300 K": [0.0065, 0.064, 0.63, 5.5], "600 K": [0.0052, 0.052, 0.52, 4.8], "900 K": [0.0044, 0.044, 0.43, 4.1]}, "c": {"300 K": [0.018, 0.18, 1.8, 17], "600 K": [0.016, 0.16, 1.6, 15], "900 K": [0.013, 0.13, 1.3, 13]}}, "fermi_level_below_the_valence_band_top_eV": {"300 K": [-0.15, -0.09, -0.03, 0.05], "600 K": [-0.35, -0.24, -0.11, 0.02], "900 K": [-0.58, -0.4, -0.22, -0.03]}, "conductivity_mass_in_electron_masses": {"300 K": [2.7, 2.7, 2.7, 3.0], "600 K": [3.2, 3.2, 3.2, 3.4], "900 K": [3.8, 3.8, 3.8, 4.1]}, "seebeck_mass_in_electron_masses": {"300 K": [5.0, 5.0, 5.0, 4.6], "600 K": [4.3, 4.3, 4.3, 4.1], "900 K": [3.8, 3.8, 3.7, 3.5]}, "highest_power_factor_over_relaxation_time_1e10_W_per_m_K2_s": {"300 K": 15, "600 K": 27, "900 K": 31}, "doping_at_that_power_factor_per_cm3": {"300 K": 6e+20, "600 K": 1e+21, "900 K": 1e+21}, "seebeck_coefficient_at_that_power_factor_microvolt_per_K": {"300 K": 162, "600 K": 181, "900 K": 212}, "gap_of_these_bands_eV": 5.6}, "structure": {"cell": {"a": 6.741, "c": 9.555}, "sites": [["Rb", "4f", "1/3", "2/3", 0.0591], ["Si", "2b", 0, 0, 0], ["Si", "6h", 0.3671, 0.1406, 0.25], ["O", "6h", 0.5009, 0.4232, 0.25], ["O", "12i", 0.0376, 0.8038, 0.6065]], "relaxed_in": "r²SCAN", "starting_structure": "a calculated one from the Materials Cloud three-dimensional crystals database, as copied in the data set Massive Atomic Diversity"}, "ground_state": {"method": "r²SCAN", "program": "dft", "energy_above_hull_meV_per_atom": 6, "magnetic_order": "none"}, "notes_on_the_results": {"notes": ["The bands have a gap of 5.60 eV, against a gap of 5.60 eV without spin–orbit coupling.", "Within 0.3 eV of their top, the valence bands have maxima at M (3 valleys) and at K (2 valleys, 0.27 eV lower). Valleys with a barrier of under 15 meV between them count as one. Where two bands cross, the interpolation can make the crossing look like a valley.", "The sums count the calculated bands' states within 1.2 eV of the band edges, with BoltzTraP2's limit on the Fermi function's argument (fd._FD_XMAX) set to 60. For the second set, our script finds the mean squared velocity at each energy in bins of 0.005 meV, on up to eight randomly shifted k-meshes.", "BoltzTraP2 interpolated the bands from 279 k-points that symmetry leaves distinct, and misses further points near the edges by about 1 meV. The crystal's lattice planes lie up to 9.6 Å apart, so each k-point near a band edge was put on a line of 16 across the zone, at right angles to those planes. As a check, the sums were repeated with lines of half as many, and with a Fourier series that is smoother from one line to the next, each time with other random shifts. That changes the given tables of Seebeck coefficients and conductivities by 3% or less, with a coefficient's size taken as at least 86 μV/K and at most 500.", "The highest power factor is sought among the dopings of 10¹⁷ to 10²¹ per cm³ that give the coefficient the carriers' own sign, and leave the Fermi level within 0.5 eV of the gap. At 600 and 900 K it is still rising at one of those limits.", "The remaining notes are on the crystal's structure and ground state.", "The crystal lies 6 meV per atom above another structure of this formula, one built by analogy with a form of K₂Si₄O₉, in space group P-1."]}, "run_times": {"this_property": ["r²SCAN+SOC single point with band energies, 3 runs (30 atoms, 48 k-points): from 19 s (bands at 15 k-points) to 67 s (bands at 113 k-points) on 16 vCPUs (Intel Xeon), summing to 2.0 min.", "r²SCAN+SOC single point with band energies (30 atoms, 48 k-points, bands at 173 k-points): 3.4 min on 16 vCPUs (Intel Xeon).", "BoltzTraP2, band interpolation and Boltzmann transport, 3 runs (30 atoms, 13 bands): from 16 s (279 irreducible k-points) to 17 s (183 irreducible k-points) on 4 vCPUs (Intel Xeon), summing to 50 s.", "BoltzTraP2, band interpolation and search for valleys (30 atoms, 13 bands, 112 irreducible k-points): 2 s on 4 vCPUs (Intel Xeon).", "Together these used 90 vCPU-minutes."]}}